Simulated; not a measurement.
{"formula": "AgBiF4", "space_group": "P4/mmm", "property": "point defect", "of": {"defect": "interstitial Ag"}, "method": {"name": "HSE06 supercell at one k-point, with the atoms held where r²SCAN left them after a search in PBEsol, and corrected for its size", "program": "VASP 6.6.1, with our DFT code for the band gap and the permittivities, and pydefect 0.10.1 for the correction"}, "notes": ["Charges from +3 to −1 were calculated, in a supercell of 48 atoms whose images lie 9.8 Å apart. There, at one mean-value k-point, away from Γ, VASP relaxed nine defect structures with PBEsol, and then, with r²SCAN, the best at each charge that the defect held. A relaxation stops, often at its first step in the second functional, once it is predicted to gain under 4 meV more in the first or 8 meV in the second, and that gain is counted. One that runs out of steps may have up to 50 meV left. The size correction (after Kumagai and Oba) uses a static permittivity of 9 to 75 by axis.", "Where Ag has a partly filled d or f shell, its levels are less sure, since its structures and spins come from semilocal functionals, and a hybrid too can misplace such a shell.", "Each charge's spin was chosen at a k-point that splits degenerate levels, and in PBEsol unless another came close there, so a higher one may be the true one. Only its likeliest places were calculated, so a lower one may have been missed. Only the nearest neighbours are listed, so longer bonds may be left out.", "In such a compound of Bi, HSE06's gap may be too wide as well as too narrow, and the levels' depths err with it.", "The remaining notes are on the crystal's structure and ground state.", "r²SCAN puts Cu's and Ag's filled d levels too high, so such a compound's gap is typically 1 to 2 eV too narrow, and can close.", "With spin–orbit coupling a gap in r²SCAN is usually too narrow, so it needn't be nearer the real one than the gap without."], "caution": "Some of these results are doubtful; see the notes after them.", "structure": {"cell": {"a": 3.957, "c": 5.816}, "sites": [["Ag", "1a", 0, 0, 0], ["Bi", "1d", 0.5, 0.5, 0.5], ["F", "4i", 0, 0.5, 0.2734]], "relaxed_in": "r²SCAN", "starting_structure": "a calculated one, made by putting other elements into a structure from the Materials Project or the Crystallography Open Database and relaxing it with the learned potential PET-OMat"}, "values": {"host_band_gap_eV": 3.81, "stable_charges": [1, 0], "transition_levels": [{"charges": "+1/0", "above_valence_band_eV": null, "below_conduction_band_eV": null}]}, "ground_state": {"method": "r²SCAN", "program": "our DFT code", "energy_above_hull_meV_per_atom": 19, "magnetic_order": "none"}, "notes_on_the_results": {"notes": ["VASP then ran HSE06 on two of the defect's structures and on the perfect cell, with the atoms held. Those are the states that were stable in r²SCAN or might become so, with any other spin that lay lowest in PBEsol but that neither of the two could hold, and the hybrid hasn't tested any other charge. The valence-band top is the perfect cell's highest level, moved by r²SCAN's step from its k-point to the true top, and the gap of 3.8 eV is HSE06's by our DFT code. These values leave out spin–orbit coupling, which narrows the ground state's gap by 0.49 eV.", "A carrier is widely spread in the hybrid. In so small a cell its exchange with itself and the size correction then make its level too deep, so that isn't settled.", "As the Fermi level rises through the gap, the defect's charge goes from +1 to 0. (+1/0) isn't settled, and came out 3.25 eV above the valence-band top and 0.55 eV below the conduction-band bottom. No negative state was found to be stable in the gap.", "Counting from the valence-band top, the study from r²SCAN's energies, in the same gap, has (+1/0) at 3.56 eV.", "At a charge of +1, it has 8 F at 2.53 to 2.56 Å and 4 Ag at 2.90 Å. At a charge of 0, with one unpaired electron and 65% of the atoms' spin on one Ag and six Bi, it has 8 F at 2.58 Å, 4 Ag at 2.86 Å and 2 Bi at 3.11 Å.", "At a charge of 0 a carrier has a wide orbital, which in so small a cell gains up to 0.18 eV too much by exchange with itself, so it may be bound that much less."], "on_the_method": {"known_error": "This sort of defect wasn't checked systematically, but donors' levels deeper than 0.1 eV were 0.3 eV from measured ones on average, and anion vacancies' 0.5 eV."}}, "run_times": {"this_property": ["Our DFT code, r²SCAN single point, 2 runs (6 atoms): 4 s (96 k-points) and 6 s (392 k-points) on 4 vCPUs (AMD EPYC).", "Our DFT code, HSE06 single point with band energies (6 atoms, 108 k-points, bands at 2 k-points): 16 s on 16 vCPUs (Intel Xeon).", "Our DFT code, r²SCAN single point with band energies (6 atoms, 216 k-points, bands at 4 k-points): 4 s on 4 vCPUs (AMD EPYC).", "Our DFT code, r²SCAN DFPT Γ-point phonons, permittivity and Born charges with their ground state (6 atoms, 150 k-points, further k-points of its own for the field's response): 51 s on 4 vCPUs (Intel Xeon).", "pydefect, finite-size charge corrections, 12 runs: 2 to 3 s each on 4 vCPUs (Intel Xeon), summing to 30 s.", "Its runs, timed or not, include those on the perfect crystal, and the semilocal search for the defect's structures."]}}